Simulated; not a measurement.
{"formula": "Li2PaIrO6", "space_group": "R-3", "property": "refractive index and optical absorption", "method": {"name": "r²SCAN by independent particles, moved to HSE06's gap, without excitons, local fields, phonons or spin–orbit coupling", "program": "The DFT code (and the DFT code for the ground state's spin–orbit coupling)", "known_error": "We have no test on magnets, and in our tests on 54 other crystals with direct gaps over 1.2 eV, it missed the refractive index measured below the gap by 3% on average."}, "notes": ["Spin–orbit coupling, which is left out, may change the gap and this spectrum.", "The onsets share the error of HSE06's gap. In our one test on a magnet of a 4d or 5d metal HSE06's gap was about 2 eV wider than the measured one, and in 44 magnetic insulators of 3d metals it missed by 0.7 eV on average.", "The remaining notes are on the crystal's structure and ground state.", "Few compounds of Pa have been made, so a missing competing phase is likelier than usual.", "The magnetic orders were compared without spin–orbit coupling, which is strong on Ir, and can change which is lowest.", "r²SCAN can choose the wrong magnetic order, or give one to a crystal that really has none."], "caution": "Some of these results are doubtful; see the notes after them.", "values": {"refractive_index_at_long_wavelengths": 2.72, "electronic_permittivity": 7.44, "refractive_index_at_589_nm": 2.51, "refractive_index_at_589_nm_by_polarisation": {"across c": 2.77, "along c": 2.09}, "birefringence_at_long_wavelengths": 0.377, "birefringence_at_589_nm": 1.25, "abbe_number": null, "onset_of_direct_absorption_at_1_per_μm_eV": 1.46, "onset_above_band_gap_eV": 0.06, "onset_of_direct_absorption_at_10_per_μm_eV": 1.47, "direct_absorption_at_589_nm_per_μm": 8.5, "efficiency_of_an_ideal_solar_cell_0.5_μm_thick_by_direct_absorption_percent": 29.5}, "structure": {"cell": {"a": 5.147, "c": 15.099}, "sites": [["Li", "6c", 0, 0, 0.2031], ["Pa", "3a", 0, 0, 0], ["Ir", "3b", 0, 0, 0.5], ["O", "18f", 0.0078, 0.3692, 0.2407]], "relaxed_in": "r²SCAN", "starting_structure": "a calculated one from the Alexandria database"}, "ground_state": {"method": "r²SCAN", "program": "The DFT code, and the DFT code for spin–orbit coupling, in r²SCAN's locally collinear form", "energy_above_hull_meV_per_atom": 71, "magnetic_order": "antiferromagnetic"}, "notes_on_the_results": {"notes": ["Every transition is moved up by 1.10 eV, which makes the least direct gap 1.46 eV, as in HSE06. The band gap in HSE06 is 1.40 eV, and without phonons nothing is absorbed between the two.", "The transition across r²SCAN's least direct gap is weak: its Kane energy 2|p|²/m is 0.06 eV, as a mean over polarisations (0.05 across c and 0.08 along c). No transition at that point up to 3.0 eV higher has a mean Kane energy of 1 eV. But absorption is strong just above that gap, so the transition across the least direct gap doesn't describe the edge.", "The polarisations' onsets lie close together: their spread, from where one reaches 1 per μm to where all do, is 0.02 eV.", "Up to 8 eV, the mean ε₂, smoothed by 0.1 eV, has peaks of 10 at 1.6 eV, 5.8 at 2.4 eV and 5.8 at 3.9 eV.", "Light of 589 nm lies above the direct gap, so the index there is the real part of a complex one, which we haven't tested and which can change fast with the wavelength. The mean index doesn't rise from 656 nm to 486, where it is 1.98 and 1.45, so it has no Abbe number.", "The mean indices, the absorption, its onsets and the efficiency are from n and k averaged over the three principal polarisations, whose permittivities are the eigenvalues of the complex tensor. The electronic permittivity is the mean of those eigenvalues in the static limit, and so needn't be the mean index squared. At 589 nm the three polarisations have indices of 2.04, 2.20 and 3.29, and coefficients 4πk/λ of 4.8, 4.3 and 16 per μm. The calculated state has less symmetry than the space group, so the principal polarisations aren't those that the space group singles out, and this spectrum is that of one domain. A figure across c is from ε averaged over that plane. Where the polarisations differ much, a real film or powder can be far from their mean, depending on its grains' size and orientation.", "Sunlight (AM1.5G) offers 33.1 mA/cm² above the band gap of 1.40 eV, of which a film 500 nm thick on a mirror, with no reflection at its front, absorbs 29.2 by direct transitions. With only the radiative loss of a perfect absorber with that gap, a film's efficiency would be 29.5%. That is as uncertain as the absorption near the edge.", "The shift exceeds the gap that it corrects, so the strength of the absorption near the edge is uncertain. Where that absorption is strong, the index is uncertain too, even at long wavelengths. In a magnet one shift for all transitions is crude, and those within an ion's own shell, which colour many such crystals, are missing. Its magnetic order, with its orbitals, has less symmetry than the given structure, and so adds to any difference between polarisations. Domains, or warmth, would average that part out. With Pa, spin–orbit coupling could move the edge, and no value from this spectrum is corrected for that. If p, d or f levels of Pa and Ir form a band edge, spin–orbit coupling mixes them, which can brighten a weak or forbidden transition, though not one that parity forbids. r²SCAN misplaces the f levels of Pa, so the transitions from or to them are unreliable.", "The order of its spins splits polarisations that the given structure makes alike, so the spread of the onsets is unsure, and the birefringence may owe something to that order.", "HSE06 can hold up moments and open a false gap in a compound of a 4d or 5d metal that is really a metal, as many ruthenates and molybdates are.", "The remaining notes are on the crystal's structure and ground state.", "In its magnetic order, a distortion strains the crystal by up to 0.7% and shifts atoms by up to 0.05 Å, which is averaged out in the structure that is given.", "Without a U, the gap in r²SCAN of a compound with moments on an open d shell can be several times too narrow.", "The two runs' gaps are 0.27 eV with the coupling and 0.24 eV without it. The gap with the coupling is given as it stands, so its difference from the ground state's own gap includes the change of PAW data. The spins' common axis was held where it started, and another may be lower in energy.", "With spin–orbit coupling, Ir's spin density can point many ways within each atom, and r²SCAN has no unique form for that. The run with it takes the locally collinear form, which follows the spin's direction at each point. The gap and Ir's spin can depend strongly on that choice, and on the code. The projected form, which is the DFT code's default and takes only the spin along one axis, tends to give narrower gaps, and the multicollinear form wider ones. None is known to be the most accurate."]}, "run_times": {"this_property": ["HSE06 single point with band energies (20 atoms, 32 k-points, bands at 4 k-points, spin-polarised): 3.8 min on 16 vCPUs (Intel Xeon).", "r²SCAN single point with independent-particle optics, 2 runs (20 atoms, 256 k-points, spin-polarised): 64 s (1 k-point for the optics, 57 empty bands) and 23 min (88 empty bands, k·p interpolation between the k-points) on 16 vCPUs (Intel Xeon).", "Together these used 7.5 vCPU-hours."]}}